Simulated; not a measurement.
{"formula": "NaSmTiO4", "space_group": "P4/nmm", "property": "electric field gradients and quadrupole couplings", "method": {"name": "r²SCAN", "program": "our DFT code", "known_error": "In our tests on 74 crystals, 83 quadrupole couplings of various elements lay typically 10% from the measured ones, and within 25% four times in five, though small ones can be far off."}, "notes": ["The gradients are for atoms at rest. Vzz is the tensor's principal value of largest size. A coupling is the size of eQVzz/h, for the isotope's tabulated quadrupole moment Q (Stone, IAEA, INDC(NDS)-0833, 2021). A site's number counts its element's sites in the structure's order.", "Any hyperfine field from the 4f moments of Sm is left out.", "The remaining notes are on the crystal's structure and ground state.", "Sm is calculated as trivalent, with its 4f electrons held in the core, so their moment and levels are left out. Its PAW file is pslibrary's, regenerated with an added f projector that was set by agreement with VASP.", "Sm's empty 4f level may really lie below the conduction band, and narrow the gap.", "The gap in r²SCAN is usually too narrow, unless a real 4f level lies inside it."], "structure": {"origin_choice": 2, "cell": {"a": 3.703, "c": 12.916}, "sites": [["Na", "2c", 0.25, 0.25, 0.0824], ["Sm", "2c", 0.25, 0.25, 0.3927], ["Ti", "2c", 0.25, 0.25, 0.7698], ["O", "2c", 0.25, 0.25, 0.5687], ["O", "2c", 0.25, 0.25, 0.9053], ["O", "4f", 0.75, 0.25, 0.2687]], "relaxed_in": "r²SCAN", "starting_structure": "a calculated one from the Materials Project"}, "values": {"sites": {"Na": {"Vzz_1e21_V_per_m2": -0.33, "asymmetry": 0.0, "Vzz_axis": "along c (towards a neighbouring O)", "isotope": "23Na", "quadrupole_coupling_size_MHz": 0.838, "highest_NQR_line_MHz": 0.419}, "Sm": {"Vzz_1e21_V_per_m2": null}, "Ti": {"Vzz_1e21_V_per_m2": 2.33, "asymmetry": 0.0, "isotope": "49Ti", "quadrupole_coupling_size_MHz": 13.9, "highest_NQR_line_MHz": 2.98}, "O1": {"Vzz_1e21_V_per_m2": -2.64, "asymmetry": 0.0, "isotope": "17O", "quadrupole_coupling_size_MHz": 1.64, "highest_NQR_line_MHz": 0.491}, "O2": {"Vzz_1e21_V_per_m2": -1.7, "asymmetry": 0.0, "isotope": "17O", "quadrupole_coupling_size_MHz": 1.05, "highest_NQR_line_MHz": 0.315}, "O3": {"Vzz_1e21_V_per_m2": 1.69, "asymmetry": 0.71, "isotope": "17O", "quadrupole_coupling_size_MHz": 1.05, "highest_NQR_line_MHz": 0.291}}}, "ground_state": {"method": "r²SCAN", "program": "our DFT code", "energy_above_hull_meV_per_atom": 9, "magnetic_order_without_4f_moments": "none"}, "notes_on_the_results": {"notes": ["In 10²¹ V/m², Vzz comes out as −18.3 (asymmetry 0.00) at Sm. That isn't given as a value, since the 4f electrons are frozen as a round shell, which leaves out their own gradient."]}, "run_times": {"this_property": ["Our DFT code, r²SCAN single point with electric field gradients (14 atoms, 196 k-points): 10 s on 4 vCPUs (AMD EPYC)."]}}